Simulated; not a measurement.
{"formula": "Sc2Rh3Sn", "space_group": "P-3m1", "property": "Mössbauer parameters", "of": {"nucleus": "119Sn"}, "method": {"name": "r²SCAN", "program": "dft", "known_error": "In our tests its isomer shifts missed 27 measured ones by 0.12 mm/s on average, and its splittings were typically a quarter off, and too large for tin(II)."}, "notes": ["The parameters are for atoms at rest. Velocities are for the γ ray of 23.87 keV. The splitting has the sign of eQVzz, for the excited level's tabulated quadrupole moment Q of −132 mb (Stone, IAEA, INDC(NDS)-0833, 2021).", "The hyperfine field rests on the calculated magnetic order, leaves out its orbital and dipolar parts, and isn't given as a value. At Sb in Pd₂MnSb it was 15% too large (Phys. Rev. C 13, OSTI 7362589).", "The isomer shift is against CaSnO₃ or SnO₂, from the density at the nucleus by a straight line that is fitted to the measured shifts of 27 sites. How well it ranks similar crystals hasn't been tested.", "Spin–orbit coupling is left out, which can move the gradients at and beside Sn. In our tests it moved some heavy elements' by next to nothing, and Bi's in Bi₂Se₃ by over half.", "The gradients are those of the magnetic state, whose order, uneven filling of the orbitals or slight distortion can give a site a gradient or an asymmetry that the structure's symmetry forbids."], "caution": "The crystal's structure or ground state is in some doubt; see the notes after the results.", "structure": {"cell": {"a": 4.528, "c": 11.119}, "sites": [["Sc", "1a", 0, 0, 0], ["Sc", "1b", 0, 0, 0.5], ["Sc", "2d", "1/3", "2/3", 0.1704], ["Rh", "2c", 0, 0, 0.2484], ["Rh", "2d", "1/3", "2/3", 0.4194], ["Rh", "2d", "1/3", "2/3", 0.9177], ["Sn", "2d", "1/3", "2/3", 0.6673]], "relaxed_in": "r²SCAN", "starting_structure": "a calculated one from the Alexandria database"}, "values": {"sites": {"Sn": {"isomer_shift_mm_per_s": 1.33, "quadrupole_splitting_mm_per_s": 0.05, "Vzz_1e21_V_per_m2": -0.63, "asymmetry": 0, "Vzz_axis": "along c (towards a neighbouring Rh)", "contact_hyperfine_field_T": null}}}, "ground_state": {"method": "r²SCAN", "program": "dft", "energy_above_hull_meV_per_atom": 18, "magnetic_order": "ferromagnetic", "kind_of_order_is_decided_in_this_method": false}, "notes_on_the_results": {"notes": ["At Sn, a coarser mesh of k-points changes the quadrupole splitting by 0.01 mm/s.", "At Sn the calculation gives a contact hyperfine field of +6.6 T, counted as positive along the crystal's net spin moment.", "By Löwdin's projections, Sn's valence shell holds 1.31 s and 2.99 p electrons, of which the p orbital along the axis of Vzz holds 1.00 electrons, and the two across it 0.99 each on average. These counts move charge from anions to cations, so they compare only between sites with like neighbours, and to about 0.03 electron. In our tests an imbalance of under 0.2 electron followed the gradient poorly. In a few test crystals an s electron was worth about +3.6 mm/s of shift, and a p electron −0.4.", "The remaining notes are on the crystal's structure and ground state.", "The magnetic order is undecided, since the lowest states are too close to rank with confidence. DFT often gives a metal weak moments that the real one lacks, so this one's may not be real."]}, "run_times": {"this_property": ["r²SCAN single point with electric field gradients, 2 runs (12 atoms, spin-polarised): 19 s (605 k-points) and 23 s (1,125 k-points) on 16 vCPUs (AMD EPYC).", "r²SCAN single point (12 atoms, 605 k-points, spin-polarised): 22 s on 16 vCPUs (AMD EPYC).", "Together these used 17 vCPU-minutes."]}}